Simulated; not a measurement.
{"formula": "Y5PtSb2", "space_group": "Pnma", "property": "relaxed structure and formation energy", "method": {"name": "r²SCAN+rVV10", "program": "dft", "known_error": "On compounds with a large volume per atom in our tests, it missed measured formation enthalpies by 0.06 eV per atom and volumes by 1.7% on average. Its competing phases and elements may have used one too. Put on one zero, their energies agreed within 0.13 meV per atom in nine of ten, but about one magnetic run in fifty ended in another state."}, "notes": ["A learned potential took the relaxation's first steps, and DFT finished it. No distortion of lower symmetry was looked for, except any that an order of spins or orbitals brings, so the crystal may be unstable against one.", "The values with spin–orbit coupling rest on a further run, with no atom moved and the spins started along c. All the others leave it out.", "The hull is built from a list of measured and predicted phases of these elements, in the same method. Most of those were relaxed by a learned potential and then loosely by DFT, which in a few left the potential's cell as it was.", "In our tests the cohesive energies of 22 transition metals missed by 0.4 eV per atom on average, and a compound carries its elements' errors in proportion.", "The states at the Fermi level are averaged over about 0.1 eV.", "A label such as Y1 counts that element's sites, in the structure's order.", "Our list of phases has no other structure of this formula, so none was compared."], "caution": "Some of these results are doubtful; see the notes after them.", "structure": {"cell": {"a": 12.261, "b": 8.846, "c": 7.988}, "sites": [["Y", "4c", -0.0002, 0.25, 0.0461], ["Y", "4c", 0.2118, 0.25, 0.3319], ["Y", "4c", 0.3053, 0.25, 0.8622], ["Y", "8d", 0.0712, 0.0437, 0.6799], ["Pt", "4c", 0.4883, 0.25, 0.0777], ["Sb", "8d", 0.1732, 0.5072, 0.0606]], "relaxed_in": "r²SCAN+rVV10", "before_relaxation": {"source": "a calculated one from the Materials Cloud three-dimensional crystals database, as copied in the data set Massive Atomic Diversity", "space_group": "Pnma", "cell": {"a": 12.074, "b": 8.839, "c": 7.859}, "sites": [["Y", "4c", 0.0006, 0.25, 0.0442], ["Y", "4c", 0.2137, 0.25, 0.3336], ["Y", "4c", 0.2998, 0.25, 0.8663], ["Y", "8d", 0.0691, 0.0448, 0.6813], ["Pt", "4c", 0.487, 0.25, 0.0783], ["Sb", "8d", 0.1724, 0.5089, 0.0661]]}}, "values": {"formation_energy_eV_per_atom": -1.126, "energy_above_hull_meV_per_atom": 0, "cohesive_energy_eV_per_atom": 5.31, "band_gap_eV": 0.0, "states_at_fermi_level_per_eV_per_atom": 0.46, "unenhanced_sommerfeld_coefficient_mJ_per_K2_per_mol_of_atoms": 1.08, "density_g_per_cm3": 6.77, "volume_Å3_per_atom": 27.07, "magnetic_order": "ferromagnetic", "kind_of_order_is_decided_in_this_method": false, "net_moment_μB_per_formula_unit": 1.08, "formation_energy_with_spin_orbit_eV_per_atom": -1.126, "band_gap_with_spin_orbit_eV": 0.0, "states_at_fermi_level_with_spin_orbit_per_eV_per_atom": 0.49, "dimensions_of_bonding": 3, "is_polar": false, "nearest_neighbours_Å": {"Y–Pt": 2.82, "Y–Sb": 3.12}, "neighbours": {"Y1": "1 Pt at 3.01 Å, 4 Sb (2 at 3.12 and 2 at 3.14 Å) and 6 Y at 3.46 to 3.66 Å", "Y2": "1 Pt at 2.83 Å, 4 Sb (2 at 3.15 and 2 at 3.18 Å) and 4 Y (1 at 3.46, 1 at 3.66 and 2 at 3.75 Å)", "Y3": "1 Pt at 2.83 Å and 4 Sb (2 at 3.21 and 2 at 3.24 Å)", "Y4": "2 Pt at 2.82 and 2.93 Å (106° apart), 3 Sb (1 at 3.29, 1 at 3.32 and 1 at 3.66 Å) and 7 Y at 3.45 to 3.75 Å", "Pt": "7 Y at 2.82 to 3.01 Å", "Sb": "9 Y at 3.12 to 3.66 Å"}, "lowest_mixture_of_other_formulas": [{"formula": "Y10PtSb5", "space_group": "Pmc2_1", "share_of_atoms": 0.667, "formation_energy_eV_per_atom": -1.111, "structure_is_by_analogy": true}, {"formula": "Y5Pt2Sb", "space_group": "I4/mcm", "share_of_atoms": 0.333, "formation_energy_eV_per_atom": -1.086, "structure_is_from": "the Materials Project"}], "energy_above_that_mixture_meV_per_atom": -24}, "notes_on_the_results": {"notes": ["The formation energy is relative to hcp Y (ferromagnetic in r²SCAN+rVV10, unlike the real metal; the moments lower it by about 40 meV per atom), fcc Pt and rhombohedral Sb.", "The relaxed crystal is itself among the listed phases, one built by analogy with a form of Ho₅NiSb₂.", "The magnetic order is undecided, since no order with opposed spins was tried. DFT often gives a metal weak moments that the real one lacks, so this one's may not be real."]}, "run_times": {"relaxation_and_ground_state": ["The learned potential PET-MAD, first guess at the structure, which DFT may not use (32 atoms): 14 s on 4 vCPUs (Intel Xeon).", "r²SCAN+rVV10 single point, 6 runs (32 atoms): from 16 s (36 k-points, light settings) to 1.7 min (96 k-points, spin-polarised) on 16 vCPUs (AMD EPYC), summing to 4.7 min.", "r²SCAN+rVV10 relaxation, 2 runs (32 atoms, 6 steps): 48 s (48 k-points) and 2.4 min (54 k-points, spin-polarised) on 16 vCPUs (AMD EPYC).", "r²SCAN+rVV10 single point with band energies (32 atoms, 96 k-points, bands at 72 k-points, spin-polarised): 3.2 min on 16 vCPUs (AMD EPYC).", "r²SCAN+rVV10 single point with density of states (32 atoms, 24 k-points, 192-point k-mesh for the density of states, spin-polarised): 77 s on 16 vCPUs (AMD EPYC).", "r²SCAN+rVV10+SOC single point with density of states (32 atoms, 24 k-points, 192-point k-mesh for the density of states): 37 min on 16 vCPUs (AMD EPYC).", "Together these used 13 vCPU-hours."]}}